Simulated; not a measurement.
{"series": "BH3* + F* → BH2* + HF* on Ir(111)", "what_changes": "the layer that covers the face", "about": "These values are gathered from the members' own records, and the series may have further members that aren't given here. A pair of members is compared in the methods that have both. The methods disagree on it if two put it in opposite orders, each by more than any stated margin, and it's otherwise too close to tell if one is within that margin. Signs are counted likewise. A percentage is null where the mean size is within the margin. Agreement between methods doesn't show that they're right.", "quantities": [{"quantity": "the top above the reactants, in eV", "methods_and_checks": ["Plane-wave PAW DFT. rev-vdW-DF2 made the structures and vibrations, from starts that learned potentials proposed, and r²SCAN+rVV10, optB88-vdW and RPBE are single points on those structures. optB88-vdW is close kin to rev-vdW-DF2, so their agreement shows little. RPBE has no dispersion, so it binds large fragments too weakly, to the slab and to each other. A star marks what is adsorbed. Energies are electronic, with no zero-point energy unless they say so. PET-MAD ran with D3 dispersion. A covered cell keeps its whole layer, and no barrier to getting through that is counted. Against 15 barriers of small molecules on Ru, Rh, Ir and NiAl, derived from measurements (three are those of functionals that match molecular beams, one of them RPBE), the mean absolute error was 0.41 eV (46% of the mean size) in rev-vdW-DF2, 0.50 (55%) in r²SCAN+rVV10, 0.35 (39%) in optB88-vdW and 0.16 (18%) in RPBE. On average rev-vdW-DF2 put the 7 from the gas 0.56 eV (77%) too low, the 5 splittings on the surface 0.29 eV (31%) too low and the 3 recombinations 0.28 eV (22%) too high. In rev-vdW-DF2, 29 differences between them of over 0.2 eV (0.87 on average) were 58% off, and 86% had the right sign. So rev-vdW-DF2 missed our pass mark (0.2 eV and 25%, with differences under 50% off and 85% right in sign). RPBE met it. Trends between faces are barely tested. No measured case had a halogen, a precursor or a large ligand, or was on Mo or a silicide. That check is of clean faces. Among spectators only two values were checked, water's binding among O on Ru and CO's barrier to burning among O on Rh (with 0.44 of a layer, against the measured 0.5), and the mean absolute error was 0.18 eV (20% of the mean size) in rev-vdW-DF2, 0.33 (37%) in r²SCAN+rVV10, 0.18 (21%) in optB88-vdW and 0.27 (30%) in RPBE. These are too few for a pass."], "members": [{"member": "none", "rev-vdW-DF2": 0.49, "r²SCAN+rVV10": 0.54, "optB88-vdW": 0.53, "RPBE": 0.54}, {"member": "F*, 8 in the cell, or 7.8 a nm²", "rev-vdW-DF2": 0.59, "r²SCAN+rVV10": 0.65, "optB88-vdW": 0.62, "RPBE": 0.63}], "agreement": {"margin": 0.05, "all methods but RPBE": {"on_each_member's_sign": {"agree": 2, "disagree": 0}, "on_each_pair's_order": {"agree": 1, "disagree": 0}}, "all methods": {"on_each_member's_sign": {"agree": 2, "disagree": 0}, "on_each_pair's_order": {"agree": 1, "disagree": 0}}, "r²SCAN+rVV10 against rev-vdW-DF2": {"on_each_member's_sign": {"agree": 2, "disagree": 0}, "on_each_pair's_order": {"agree": 1, "disagree": 0}, "mean_difference": 0.055, "mean_absolute_difference_as_percent_of_the_mean_size": 10.2, "mean_absolute_difference_in_changes_between_members_as_percent_of_their_mean_size": 10.0}, "optB88-vdW against rev-vdW-DF2": {"on_each_member's_sign": {"agree": 2, "disagree": 0}, "on_each_pair's_order": {"agree": 1, "disagree": 0}, "mean_difference": 0.035, "mean_absolute_difference_as_percent_of_the_mean_size": 6.5, "mean_absolute_difference_in_changes_between_members_as_percent_of_their_mean_size": 10.0}, "RPBE against rev-vdW-DF2": {"on_each_member's_sign": {"agree": 2, "disagree": 0}, "on_each_pair's_order": {"agree": 1, "disagree": 0}, "mean_difference": 0.045, "mean_absolute_difference_as_percent_of_the_mean_size": 8.3, "mean_absolute_difference_in_changes_between_members_as_percent_of_their_mean_size": 10.0}}}]}